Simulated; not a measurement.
{"formula": "CePt", "space_group": "Cmcm", "property": "a calculation that gave no result", "of": "relaxed structure and ground state", "method": {"name": "r²SCAN-L", "program": "VASP 6.6.1", "in_general": "The crystal is relaxed with density functional theory in VASP, a plane-wave PAW code, using r²SCAN-L, a meta-GGA functional that takes the density's Laplacian in place of the orbitals' kinetic energy, with spin. DFT starts from a learned potential's guess (PET-MAD or PET-OMat) where that lies near the starting structure, and from the starting structure too where the guess goes far. A few collinear magnetic orders are tried wherever a moment survives, and the relaxation keeps the starting symmetry unless such an order lowers it. All this is at 0 K, for perfectly ordered crystals, without zero-point energy, spin–orbit coupling, a Hubbard U or long-range dispersion forces. VASP gives the energies, forces and stresses, and our own optimiser moves the atoms and the cell, with the stress corrected for the finite cutoff. With moments it converges badly in VASP at these settings. In our tests on 16 small magnets a tenth of its runs failed, and only four crystals had a result after four or more hours on 16 CPUs. Four elements that it doesn't take here converged in it to energies that seem too low by over 0.1 eV per atom, and a compound could do the same."}, "notes": ["Its times may leave out other runs that it had begun."], "structure": {"relaxed_in": null, "starting_structure": "a measured one from the Crystallography Open Database", "before_relaxation": {"space_group": "Cmcm", "cell": {"a": 3.884, "b": 10.845, "c": 4.516}, "sites": [["Ce", "4c", 0, 0.1362, 0.25], ["Pt", "4c", 0, 0.414, 0.25]]}}, "notes_on_the_results": {"notes": ["The electrons did not reach self-consistency."]}, "run_times": {"this_calculation": ["VASP, r²SCAN-L single point (4 atoms, 75 k-points, spin-polarised, light settings): 13 min on 4 vCPUs (Intel Xeon).", "The learned potential PET-OMat, finite-difference Hessian to precondition DFT's relaxation (4 atoms): 11 s on 4 vCPUs (AMD EPYC).", "VASP, r²SCAN-L relaxation, with its SCF unconverged, 2 runs (4 atoms, 200 k-points, spin-polarised): 21 to 22 min each on 16 vCPUs (Intel Xeon).", "VASP, check of an input that wasn't run, unfinished: 1 s on 16 vCPUs (Intel Xeon).", "Together these used 12 vCPU-hours."]}}